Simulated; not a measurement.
{"formula": "CaSiN2", "space_group": "Pbca", "property": "the gap in a hybrid made for molecules, with unscreened exchange at long range", "method": {"name": "a long-range corrected hybrid, starting from the crystal as relaxed in r²SCAN", "program": "dft", "settings": {"hybrid": "CAM-B3LYP"}, "run_in": "CAM-B3LYP", "as_run": ["The DFT code calculated the crystal as relaxed in r²SCAN, with no atom moved, in CAM-B3LYP, which has 19% exact exchange at short range and 65% at long range, with parameters fitted to molecules."], "in_general": "CAM-B3LYP (Yanai et al., 2004) and LC-ωPBE (Vydrov and Scuseria, 2006) lack a crystal's screening. Spin–orbit coupling and zero-point motion are left out. Allowing for those, in our tests CAM-B3LYP's gaps were 1 to 3 eV too wide in semiconductors and main-group oxides, and LC-ωPBE's 4 to 5, reaching 5 and 7 with partly filled d shells. CAM-B3LYP was within about 1 eV in alkali halides and alkaline-earth fluorides. The DFT code gives the levels and the moments. Our own scripts find the band edges, taking levels between the k-mesh's points from a like hybrid of shorter range."}, "notes": ["The DFT code calculated the crystal as relaxed in r²SCAN, with no atom moved, in CAM-B3LYP, which has 19% exact exchange at short range and 65% at long range, with parameters fitted to molecules."], "values": {"band_gap_by_CAM-B3LYP_in_eV": 7.85}, "structure": {"cell": {"a": 5.121, "b": 10.196, "c": 14.788}, "sites": [["Ca", "8c", 0.1521, 0.2257, 0.1875], ["Ca", "8c", 0.241, 0.509, 0.5651], ["Si", "8c", 0.1837, 0.23, 0.4373], ["Si", "8c", 0.2272, 0.5163, 0.812], ["N", "8c", 0.0949, 0.5232, 0.2156], ["N", "8c", 0.1486, 0.7231, 0.0354], ["N", "8c", 0.1953, 0.5732, 0.4091], ["N", "8c", 0.2234, 0.1799, 0.8382]], "relaxed_in": "r²SCAN", "starting_structure": "a measured one from the Crystallography Open Database"}, "notes_on_the_results": {"notes": ["Band gap (CAM-B3LYP): 7.85 eV, direct, at Γ. r²SCAN's own gap is 4.01 eV, and direct."]}, "run_times": {"this_calculation": ["CAM-B3LYP single point (64 atoms, 8 k-points): 3.2 min on 32 vCPUs (AMD EPYC).", "The DFT code, double-range-separated hybrid single point with band energies (64 atoms, 8 k-points, bands at 5 k-points): 4.3 min on 32 vCPUs (AMD EPYC).", "Together these used 4.0 vCPU-hours."]}}